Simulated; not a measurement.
{"formula": "HgGa2TeS3", "space_group": "P1", "property": "electric field gradients and quadrupole couplings", "method": {"name": "r²SCAN+rVV10", "program": "dft", "known_error": "These runs use's own PAW data, which differ from the ground state's."}, "notes": ["The gradients are for atoms at rest. Vzz is the tensor's principal value of largest size. A coupling is the size of eQVzz/h, for the isotope's tabulated quadrupole moment Q (Stone, IAEA, INDC(NDS)-0833, 2021). A site's number counts its element's sites in the structure's order.", "Spin–orbit coupling is left out, which can move the gradients at and beside Hg and Te. In our tests it moved some heavy elements' by next to nothing, and Bi's in Bi₂Se₃ by over half.", "We haven't compared a gradient at Hg with measurement, so the known error doesn't cover it.", "The remaining notes are on the crystal's structure and ground state.", "The gap in r²SCAN+rVV10 is typically 20 to 30% too narrow, by our tests."], "values": {"sites": {"Hg": {"Vzz_1e21_V_per_m2": -11.5, "asymmetry": 0.57, "Vzz_axis": "at 53° to its shortest bond (to S)", "isotope": "201Hg", "quadrupole_coupling_size_MHz": 108, "highest_NQR_line_MHz": 56.8}, "Ga1": {"Vzz_1e21_V_per_m2": 1.53, "asymmetry": 0.77, "isotope": "69Ga", "quadrupole_coupling_size_MHz": 6.33, "highest_NQR_line_MHz": 3.47}, "Ga2": {"Vzz_1e21_V_per_m2": 1.84, "asymmetry": 0.05, "isotope": "69Ga", "quadrupole_coupling_size_MHz": 7.61, "highest_NQR_line_MHz": 3.81}, "Te": {"Vzz_1e21_V_per_m2": -22.1, "asymmetry": 0.38}, "S1": {"Vzz_1e21_V_per_m2": -9.62, "asymmetry": 0.35, "isotope": "33S", "quadrupole_coupling_size_MHz": 16.1, "highest_NQR_line_MHz": 8.24}, "S2": {"Vzz_1e21_V_per_m2": -9.6, "asymmetry": 0.48, "isotope": "33S", "quadrupole_coupling_size_MHz": 16.1, "highest_NQR_line_MHz": 8.36}, "S3": {"Vzz_1e21_V_per_m2": -9.46, "asymmetry": 0.46, "isotope": "33S", "quadrupole_coupling_size_MHz": 15.9, "highest_NQR_line_MHz": 8.22}}}, "structure": {"cell": {"a": 5.641, "b": 5.814, "c": 6.498, "alpha": 113.61, "beta": 113.58, "gamma": 92.32}, "sites": [["Hg", "1a", 0, 0, 0], ["Ga", "1a", 0.5015, 0.4827, 0.9919], ["Ga", "1a", 0.7597, 0.2672, 0.511], ["Te", "1a", 0.3874, 0.8505, 0.3039], ["S", "1a", 0.1259, 0.1492, 0.7278], ["S", "1a", 0.6049, 0.5872, 0.7299], ["S", "1a", 0.8544, 0.3882, 0.2528]], "relaxed_in": "r²SCAN+rVV10", "starting_structure": "a calculated one from the Open Quantum Materials Database"}, "ground_state": {"method": "r²SCAN+rVV10", "program": "dft", "energy_above_hull_meV_per_atom": 52, "magnetic_order": "none"}, "run_times": {"this_property": ["r²SCAN+rVV10 single point with electric field gradients (7 atoms, 280 k-points): 42 s on 4 vCPUs (Intel Xeon)."]}}